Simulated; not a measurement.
{"formula": "La2AuIn7", "space_group": "P4mm", "property": "optical response and colour of a metal", "method": {"name": "r²SCAN", "program": "dft", "known_error": "In our tests on 21 metals, its reflectance near 633 nm missed the measured one by 4 percentage points in the median, but by 19 to 28 in copper, TiN and AuAl₂, and in an earlier test by 38 in VN."}, "notes": ["The spectrum is that of independent particles, without local fields or spin–orbit coupling. The free electrons' damping isn't calculated, but taken as 0.1 eV. The transitions between bands are smeared by 0.1 eV, and their lifetimes, which would smooth peaks and dips, are left out.", "A reflectance is a flat surface's at normal incidence, and the colour is that of its mirror reflection in daylight. They and ε are means over polarisations. The film is free-standing and has that mean ε, and the sunlight is AM1.5G. The sphere is far smaller than the wavelength, and a value for a range is a mean over photon energy.", "r²SCAN misplaces the f levels of La, so the transitions from or to them are unreliable.", "The lowest plasmon is taken as the first energy at which ε₁ rises through zero with an ε₂ under 2, or under 5 if that zero is sharp. The strongest peak of energy loss can lie far higher. Over 8 eV ε₁ often grazes zero, so the plasmon can be many eV wide, and another zero could have counted. Its energy hasn't been tested against measurement."], "values": {"unscreened_plasma_energy_of_free_electrons_eV": 2.9, "least_unscreened_plasma_energy_over_polarisations_eV": 1.86, "polarisation_of_plasmon_and_onset": "across c", "lowest_plasmon_eV": 11.43, "interband_onset_eV": null, "reflectance_percent": {"450 nm": 62, "550 nm": 62, "633 nm": 62, "650 nm": 62}, "permittivity_at_633_nm": {"ε1": -5.3, "ε2": 27}, "interband_ε2": {"0.5 eV": 88, "0.75 eV": 62, "1 eV": 51, "1.25 eV": 37, "1.5 eV": 32, "2 eV": 27, "3 eV": 15, "5 eV": 4.7}, "plasmonic_quality_−ε1/ε2_at_633_nm": 0.19, "colour_CIELAB": {"L*": 83, "a*": 0, "b*": 0, "C*": 0}, "sunlight_absorbed_by_an_opaque_piece_percent": 35, "daylight_through_a_10_nm_film_percent": 17, "width_of_hyperbolic_range_eV": 0.0, "absorption_of_a_small_sphere_in_water_um2_per_um3": {"400 to 700 nm": 12, "700 to 1350 nm": 4.0}, "mean_interband_ε2_from_800_to_2500_nm": 51}, "structure": {"cell": {"a": 4.737, "c": 11.881}, "sites": [["La", "1a", 0, 0, 0], ["La", "1b", 0.5, 0.5, 0.49], ["Au", "1a", 0, 0, 0.374], ["In", "1a", 0, 0, 0.5945], ["In", "1b", 0.5, 0.5, 0.109], ["In", "1b", 0.5, 0.5, 0.8804], ["In", "2c", 0.5, 0, 0.2547], ["In", "2c", 0.5, 0, 0.7394]], "relaxed_in": "r²SCAN", "starting_structure": "a guess, made by putting other elements into another crystal's structure, and relaxing or resizing it with learned potentials"}, "ground_state": {"method": "r²SCAN", "program": "dft", "energy_above_hull_meV_per_atom": 63, "magnetic_order": "none"}, "notes_on_the_results": {"notes": ["The free electrons' plasma energy is 2.90 eV (3.3 across c and 1.9 along c). The plasmon is given for light polarised across c, where the crystal conducts best. With the transitions between bands, the lowest plasmon lies at 11.43 eV, where that polarisation's ε₁ rises through zero and ε₂, with the free electrons' part, is 0.33.", "For light polarised across c, the ε₂ of the transitions between bands is already over 1 at 0.3 eV, the lowest energy that is looked at, so no onset is given. A clear window, in which it stays under 1 just above the plasmon, is looked for only where the plasmon lies under 5 eV.", "At 633 nm, depending on the polarisation, it reflects 63% across c and 60% along c, a contrast of 4 points by the unrounded values.", "The absorption of a small sphere of it in water has no strong, clear peak between 0.5 and 5 eV, but rises to 96 μm² per μm³ by 5 eV. The sphere's plasmon needs ε₁ near −3.5 and a small ε₂.", "From 0.3 eV, the lowest energy that is looked at, to 1.09 eV, ε₁ is negative for one polarisation and positive for another. But to count as hyperbolic it has to be larger in size than ε₂ in both, and no such range is 0.05 eV wide. Within that stretch it comes nearest at 0.52 eV, where ε is −48 + 100i across c and 40 + 69i along c."]}, "run_times": {"this_property": ["r²SCAN single point with independent-particle optics (10 atoms, 256 k-points, 128-point k-mesh for the optics, 165 bands, k·p interpolation between the k-points): 3.3 min on 4 vCPUs (AMD EPYC)."]}}